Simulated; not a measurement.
{"property": "XPS core-level shifts at a defect", "host": "wurtzite GaN", "formula": "GaN", "space_group": "P6_3mc", "defect": "In on a site of Ga", "symbol": "In_Ga(0)", "charge": 0, "series": ["Core-level shifts of the host's atoms around a guest on a site of Ga in wurtzite GaN"], "method": "Every value is calculated by DFT, and not measured, in the plane-wave PAW program VASP 6.6.1. The cell has 156 sites, on a lattice from r²SCAN in our DFT code, with one mean-value k-point, a cutoff of 410 eV, a finer grid for the density than usual and the PAW files Ga_d_GW, In_d and N. The start is the lowest state of this charge in an earlier search of many sites, shapes and spins, in r²SCAN and HSE06. Its relaxation is in the meta-GGA r²SCAN, as a closed shell. That state's bonds, charges and core levels are used to choose at most three atoms, within 5.5 Å of the defect. On that structure, r²SCAN, the screened hybrid HSE06 and the GGA PBEsol give each one's binding energy as the difference of two total energies (ΔSCF), without and with a whole core hole. Its electron leaves the cell, the valence electrons relax, and the atoms and the other core electrons are held. The hole has no spin, and there is no spin–orbit coupling. Such an energy holds a constant of the PAW file, so only its shift is given, from a reference in the same supercell. Our own code aligns each cell with the perfect one by its far atoms' core levels, and takes out the potential of a charged defect's images, as Kumagai and Oba's point charges (Phys. Rev. B 89, 195205) in the crystal's calculated static permittivity. Bader charges are from critic2, with the smooth valence density summed in the whole density's basins, so they can differ from all-electron ones. The warm-ups start from neutral atoms' density, which in a charged cell draws a harmless warning from VASP's mixer (BRMIX).", "definitions": "A positive shift is to a higher binding energy. It's that between two peaks of one sample, with one Fermi level, in the limit of few defects. A defect that moves the Fermi level also moves all the peaks together, which isn't counted. A charged defect's own potential is counted, with no screening by free carriers or by a nearby defect of the other sign. The initial-state part is from the Kohn–Sham core level in the ground state, and the screening part is the rest, which is negative where the electrons screen the hole better than at the reference. The final state is the one that an SCF with a closed shell reached, and there are no satellites, widths or intensities. Few atoms lie beside a dilute defect, so a shift doesn't show that its peak could be seen. A small v is a vacancy.", "lab_check": "This method missed its lab check, whose mark was a mean miss of 25%. On 36 shifts of a host's atom with one or two known bonds changed, r²SCAN's mean miss was 0.63 eV, or 56% of the measured shifts' mean size (59% in HSE06 and 52% in PBEsol). Of the 34 that were measured at 0.3 eV or more, it gave 33 the right sign and 1 almost no shift, but it gave the smaller shift of Si–H in silicon the wrong sign. All are lines of O, C, Si, Ge or As, so no metal's line was checked, and none was measured at a lone defect in a bulk crystal. They are of the same bond at a surface, at an interface or in a film, where its strain, screening and charge differ. Our shift was too large in 13 of the 14 where our defect was charged (mostly O–H), and too small in 15 of the 22 where it was neutral. On 6 shifts between two forms of a guest, mostly in heavily doped or implanted samples, r²SCAN's mean miss was 2.55 eV (89%), with every sign right. Most of that miss is from two shifts in SiO₂ between forms of opposite charge, which it made about 2.5 times too large.", "known_error": "In our tests in r²SCAN, a cell about twice as large moved 35 shifts at 16 charged defects by a mean 0.02 eV (1.5% of their mean size) and at most 0.08, and 12 shifts at 6 neutral ones by a mean 0.04 eV (6%) and at most 0.15, at a deep defect in silicon. A cutoff of 600 eV with harder PAW files for the light elements moved 20 shifts by a mean 0.01 eV (0.7%). Like atoms' core levels in the perfect cells differ by up to 0.04 eV, and mostly by under 0.01, so a shift of under 0.1 eV means little. Searching 61 defects again, with three times the random moves, found a lower state at 7 of their 183 stable charges (4%).", "notes": ["In's own line isn't given, as this defect is the reference for In's other forms in this crystal."], "lines": [{"line": "N 1s", "atom": "N4", "which": "the N whose bonds the defect changes most, or one of several such, which is on or near a site of its own, 2.1 Å from the nearest part of the defect", "neighbours_in_r²SCAN": "3 Ga at 1.93 Å and 1 In at 2.11 Å", "Bader_charge_in_r²SCAN_e": -1.6, "against": "the line of N in the perfect crystal", "shift_eV": {"r²SCAN": -0.17, "HSE06": -0.16, "PBEsol": -0.16}, "agreement_between_methods": "The three methods agree on the sign. They span 0.01 eV, or 6% of their mean size.", "parts_in_r²SCAN_eV": {"initial_state": -0.13, "screening": -0.04}, "alignment_and_images_included_in_r²SCAN_eV": 0.07, "reference_sites_in_r²SCAN": [{"neighbours": "4 Ga at 1.95 Å", "Bader_charge_e": -1.61}]}, {"line": "Ga 2p", "atom": "Ga20", "which": "of the Ga at and around the defect, the one with the largest initial-state shift, which is on or near a site of its own, 5.2 Å from the nearest part of the defect", "neighbours_in_r²SCAN": "4 N at 1.94 to 1.97 Å", "Bader_charge_in_r²SCAN_e": 1.61, "against": "the line of Ga in the perfect crystal", "shift_eV": {"r²SCAN": 0.04, "HSE06": 0.05, "PBEsol": 0.04}, "agreement_between_methods": "The three methods agree that it's within 0.1 eV of zero. They span 0.01 eV.", "parts_in_r²SCAN_eV": {"initial_state": 0.05, "screening": -0.01}, "alignment_and_images_included_in_r²SCAN_eV": 0.07, "reference_sites_in_r²SCAN": [{"neighbours": "4 N at 1.95 Å", "Bader_charge_e": 1.61}]}], "structure_in_r²SCAN": {"shape": "One In lies on a 4-fold site of Ga, with 4 N at 2.10 to 2.11 Å.", "largest_force_eV_per_Å": 0.02, "triplet_above_the_closed_shell_at_this_structure_and_k_point_eV": 3.12, "nearest_and_most_shifted_atoms": {"columns": "atom, x, y and z (Å from the defect's middle), Bader charge (e), and initial-state shift (eV; Ga 2p and N 1s) from its own site in the perfect crystal, or for one of the defect's own atoms from its reference", "rows": ["In1 0.000 0.000 0.000 +1.55 –", "N2 -1.725 -0.993 -0.685 -1.60 -0.13", "N3 1.725 -0.994 -0.684 -1.60 -0.13", "N4 0.001 1.992 -0.683 -1.60 -0.13", "N5 -0.002 0.000 2.113 -1.60 -0.10", "N6 0.001 0.001 -3.201 -1.62 +0.11", "Ga7 1.619 -0.933 -2.614 +1.62 -0.02", "Ga8 0.000 1.870 -2.614 +1.62 -0.02", "Ga9 -1.619 -0.932 -2.615 +1.62 -0.02", "Ga10 1.608 -0.928 2.635 +1.62 -0.01", "Ga11 1.618 -2.789 0.005 +1.62 -0.03", "Ga12 -0.001 1.858 2.635 +1.62 -0.01", "Ga13 -1.608 2.796 0.005 +1.62 -0.02", "Ga14 -1.620 -2.789 0.004 +1.62 -0.03", "Ga15 -1.611 -0.928 2.635 +1.62 -0.01", "Ga16 1.610 2.795 0.006 +1.62 -0.03", "N17 -0.002 -3.671 -0.632 -1.61 +0.05", "N18 -3.183 1.838 -0.631 -1.61 +0.05", "N19 3.184 1.838 -0.632 -1.61 +0.05", "Ga20 0.003 0.003 -5.168 +1.61 +0.05"]}, "primitive_cell_Å": ["3.1839 0.0000 0.0000", "-1.5920 2.7574 0.0000", "0.0000 0.0000 5.1846"], "supercell_matrix": [[3, -1, 1], [-2, -3, 2], [1, -2, -2]], "nearest_image_Å": 12.6}, "run_times": ["r²SCAN relaxation in VASP, with core levels and a triplet's single point (156 atoms): 978 s on 16 vCPUs (AMD EPYC).", "r²SCAN relaxation of the perfect cell in VASP, with core levels (156 atoms): 701 s on 16 vCPUs (AMD EPYC).", "r²SCAN single point in VASP, and its Bader charges in critic2, 2 runs (156 atoms): 422 to 605 s each on 16 vCPUs (AMD EPYC).", "r²SCAN single points without a core hole and with each, in VASP, from a semilocal warm-up, 3 runs (156 atoms): 970 to 1,528 s each on 16 vCPUs (AMD EPYC).", "HSE06 single point without a core hole, in VASP, from a semilocal warm-up, 2 runs (156 atoms): 3,015 to 3,034 s each on 16 vCPUs (AMD EPYC).", "HSE06 single point with a core hole, in VASP, from a semilocal warm-up, 4 runs (156 atoms): 1,786 to 3,266 s each on 16 vCPUs (AMD EPYC, Intel Xeon).", "PBEsol single points without a core hole and with each, in VASP, from a semilocal warm-up, 3 runs (156 atoms): 486 to 1,059 s each on 16 vCPUs (AMD EPYC).", "PBEsol single point without a core hole, in VASP, from a semilocal warm-up (156 atoms): 181 s on 16 vCPUs (Intel Xeon)."]}